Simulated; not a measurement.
{"formula": "FePtP", "space_group": "P4/nmm", "property": "magnetic ground state among collinear orders", "method": {"name": "r²SCAN", "program": "dft", "known_error": "On metals of V to Ni other than oxides and halides in our tests, it told rightly whether a magnet has a net moment or is an antiferromagnet in 82 of 96, made strong magnets' net moments 14% too large on average, and gave moments to 13 of 22 that have no magnetic order. Its competing phases and elements may have used any of our builds. Put on one zero, their energies agreed within 0.13 meV per atom in nine of ten, but about one magnetic run in fifty ended in another state."}, "notes": ["The moments are spins alone, and a site's is that within a sphere whose radius is about 0.4 of its atom's shortest bond.", "The values with spin–orbit coupling rest on a further run, with no atom moved and the spins started along c. All the others leave it out.", "r²SCAN puts the magnetic metals Cr, Fe and Co too low in energy beside many of their compounds, so one that has been made can seem unstable, most of all where that element is among its competing phases.", "Plain r²SCAN's moments in the antiferromagnetic metals that we tested were about right where the measured ones are large, but 1 to 2 μB too high where those are about 2 μB or less. Plain r²SCAN also gives moments, small or large, to many metals that have no magnetic order.", "In square sheets of Fe in tetrahedra, r²SCAN gives moments that are too large, and often a gap. Real crystals with such sheets are mostly metals, with smaller moments or, as in FeSe and LiFeAs, no magnetic order."], "caution": "Some of these results are doubtful; see the notes after them.", "structure": {"origin_choice": 2, "cell": {"a": 3.718, "c": 5.683}, "sites": [["Fe", "2a", 0.75, 0.25, 0], ["Pt", "2c", 0.25, 0.25, 0.3899], ["P", "2c", 0.25, 0.25, 0.7868]], "relaxed_in": "r²SCAN", "starting_structure": "a calculated one from the Alexandria database"}, "values": {"magnetic_order": "antiferromagnetic", "kind_of_order_is_decided_in_this_method": true, "net_moment_μB_per_formula_unit": 0.0, "site_moments_μB": {"Fe": [1.68, -1.68]}, "with_spin_orbit": {"sizes_of_spin_moments_μB": {"Fe": 1.66}}, "without_it_on_the_same_k_points": {"sizes_of_spin_moments_μB": {"Fe": 1.68}}, "list_of_orders": [{"order": "spins opposed in half of the Fe–Fe pairs at 2.61 Å, half at 3.69 Å and all at 5.64 Å (1.0 μB on Fe)", "energy_meV_per_magnetic_atom": -41}, {"order": "the ground state's order (spins opposed in all of the Fe–Fe pairs at 2.61 Å, none at 3.69 Å and all at 5.64 Å)", "energy_meV_per_magnetic_atom": -39}, {"order": "spins opposed in half of the Fe–Fe pairs at 2.61 Å, half at 3.69 Å and half at 5.64 Å (1.0 μB on Fe)", "energy_meV_per_magnetic_atom": -35}, {"order": "spins opposed in 3/4 of the Fe–Fe pairs at 2.61 Å, half at 3.69 Å and half at 5.64 Å (1.2 μB on Fe)", "energy_meV_per_magnetic_atom": -29}, {"order": "parallel spins (0.7 μB on Fe)", "energy_meV_per_magnetic_atom": 0}]}, "ground_state": {"method": "r²SCAN", "program": "dft", "energy_above_hull_meV_per_atom": 237}, "notes_on_the_results": {"notes": ["By their coarse meshes of k-points, the list's energies can be several meV off.", "Spins are opposed in all of the Fe–Fe pairs at 2.63 Å and in none at 3.72 Å.", "This is the lowest state found from 19 collinear starts. The list's distances and energies, per Fe, are from rougher runs with fewer k-points, on the structure relaxed from parallel spins. With the two compared states relaxed and with the full k-points, this state lies 54 meV per Fe below parallel spins. The order that is lowest in the list ends 5.3 meV per Fe above this one. The list leaves out further states, from −29 up."]}}